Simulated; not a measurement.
{"formula": "La2PdSe3", "space_group": "Pnma", "property": "relaxed structure and formation energy", "method": {"name": "r²SCAN+rVV10", "program": "dft", "known_error": "On compounds with a large volume per atom in our tests, it missed measured formation enthalpies by 0.06 eV per atom and volumes by 1.7% on average. Its competing phases and elements may have used any of our builds. Put on one zero, their energies agreed within 0.13 meV per atom in nine of ten, but about one magnetic run in fifty ended in another state."}, "notes": ["A learned potential took the relaxation's first steps, and DFT finished it. No distortion of lower symmetry was looked for, except any that an order of spins or orbitals brings, so the crystal may be unstable against one.", "The hull is built from a list of measured and predicted phases of these elements, in the same method. Most of those were relaxed by a learned potential and then loosely by DFT, which in a few left the potential's cell as it was.", "In our tests the cohesive energies of 22 transition metals missed by 0.4 eV per atom on average, and a compound carries its elements' errors in proportion.", "A label such as La1 counts that element's sites, in the structure's order.", "Our list of phases has no other structure of this formula, so none was compared."], "caution": "Some of these results are doubtful; see the notes after them.", "structure": {"cell": {"a": 8.524, "b": 4.219, "c": 16.533}, "sites": [["La", "4c", 0.0866, 0.25, 0.2176], ["La", "4c", 0.2684, 0.25, 0.9716], ["Pd", "4c", 0.123, 0.25, 0.633], ["Se", "4c", 0.0275, 0.25, 0.3994], ["Se", "4c", 0.1883, 0.25, 0.7852], ["Se", "4c", 0.3974, 0.25, 0.5732]], "relaxed_in": "r²SCAN+rVV10", "before_relaxation": {"source": "a calculated one from the Alexandria database", "space_group": "Pnma", "cell": {"a": 8.597, "b": 4.239, "c": 16.633}, "sites": [["La", "4c", 0.0865, 0.25, 0.2184], ["La", "4c", 0.2701, 0.25, 0.9735], ["Pd", "4c", 0.1227, 0.25, 0.6333], ["Se", "4c", 0.0294, 0.25, 0.3996], ["Se", "4c", 0.1882, 0.25, 0.7857], ["Se", "4c", 0.3973, 0.25, 0.5735]]}}, "values": {"formation_energy_eV_per_atom": -1.918, "energy_above_hull_meV_per_atom": 46, "cohesive_energy_eV_per_atom": 5.42, "band_gap_eV": 0.46, "gap_is_direct": false, "least_direct_gap_eV": 0.48, "density_g_per_cm3": 6.94, "volume_Å3_per_atom": 24.77, "magnetic_order": "none", "dimensions_of_bonding": 3, "is_polar": false, "nearest_neighbours_Å": {"Pd–Se": 2.53, "La–Se": 2.98}, "neighbours": {"La1": "7 Se at 3.05 to 3.19 Å and 2 Pd at 3.54 Å", "La2": "7 Se at 2.98 to 3.25 Å and 3 Pd (1 at 3.48 and 2 at 3.52 Å)", "Pd": "4 Se (2 at 2.53, 1 at 2.54 and 1 at 2.58 Å) and 5 La (1 at 3.48, 2 at 3.52 and 2 at 3.54 Å) [PdSe₄ tetrahedron, angles 100 to 113°]", "Se1": "2 Pd at 2.53 Å (113° apart) and 4 La (2 at 2.98, 1 at 3.05 and 1 at 3.07 Å)", "Se2": "1 Pd at 2.58 Å and 5 La (2 at 3.06, 2 at 3.15 and 1 at 3.16 Å)", "Se3": "1 Pd at 2.54 Å and 5 La (2 at 3.04, 2 at 3.19 and 1 at 3.25 Å)"}, "lowest_mixture_of_other_formulas": [{"formula": "La2Se3", "space_group": "Pnma", "share_of_atoms": 0.833, "formation_energy_eV_per_atom": -2.356, "structure_is_by_analogy": true}, {"formula": "Pd", "share_of_atoms": 0.167}], "energy_above_that_mixture_meV_per_atom": 46}, "notes_on_the_results": {"notes": ["With a gap as narrow as this crystal's, r²SCAN+rVV10 can put the wrong valley lowest, as it does in Ge.", "Through its 7 Se, La1 shares faces with 2 La, edges with 7 La and 4 Pd, and corners with 7 La. Through its 7 Se, La2 shares edges with 11 La and 3 Pd, and corners with 3 La and 4 Pd. Through its 4 Se, Pd shares edges with 7 La, and corners with 4 La and 2 Pd (Pd–Se–Pd 113°).", "The formation energy is relative to double hcp La, fcc Pd (ferromagnetic in r²SCAN+rVV10, unlike the real metal; the moments lower that metal by about 10 meV per Pd atom) and trigonal Se.", "The relaxed crystal is itself among the listed phases, one from Alexandria.", "No moments survive from a start with parallel spins.", "The band gap is indirect, from a point near k = (0.4, 0, 0) to a point near k = (0.13, 0, 0). At their nearest, the two edges' k-points lie 0.20 Å⁻¹ apart. The least direct gap lies at a point near k = (0.13, 0, 0). Here k is in the reciprocal axes of the conventional cell.", "In r²SCAN+rVV10, a gap as narrow as this crystal's is often half the real one, or less."]}, "run_times": {"relaxation_and_ground_state": ["The learned potential PET-MAD, first guess at the structure, which DFT may not use (24 atoms): 13 s on 4 vCPUs (AMD EPYC).", "r²SCAN+rVV10 single point, 3 runs (24 atoms): from 32 s (16 k-points, spin-polarised) to 89 s (96 k-points) on 4 vCPUs, summing to 3.4 min.", "r²SCAN+rVV10 relaxation (24 atoms, 36 k-points, 6 steps): 20 s on 16 vCPUs (AMD EPYC).", "r²SCAN+rVV10 single point with band energies (24 atoms, 36 k-points, bands at 66 k-points): 4 s on one H100 GPU.", "r²SCAN+rVV10 single point with band energies (24 atoms, 36 k-points, bands at 15 k-points): 38 s on 4 vCPUs (Intel Xeon 6975P-C).", "Together these used 22 vCPU-minutes and 4 s of an H100."]}}